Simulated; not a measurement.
{"formula": "MnS", "space_group": "Fm-3m", "property": "relaxed structure and ground state", "method": {"name": "PBE", "program": "dft", "in_general": "The crystal is relaxed with density functional theory in a plane-wave PAW code, using PBE, a GGA functional, with spin. DFT starts from a learned potential's guess (PET-MAD or PET-OMat) where that lies near the starting structure, and from the starting structure too where the guess goes far. A few collinear magnetic orders are tried wherever a moment survives, and the relaxation keeps the starting symmetry unless such an order lowers it. All this is at 0 K, for perfectly ordered crystals, without zero-point energy, spin–orbit coupling, a Hubbard U or long-range dispersion forces."}, "values": {"volume_Å3_per_atom": 16.89, "density_g_per_cm3": 4.28, "formation_energy_eV_per_atom": -0.53, "band_gap_eV": 0.71, "least_direct_gap_eV": 1.1, "magnetic_order": "antiferromagnetic", "net_spin_moment_μB_per_formula_unit": 0.0, "largest_atomic_spin_moment_μB": 4.09}, "structure": {"cell": {"a": 5.132}, "sites": [["Mn", "4a", 0, 0, 0], ["S", "4b", 0.5, 0.5, 0.5]], "relaxed_in": "PBE", "starting_structure": "a measured one from the Crystallography Open Database", "before_relaxation": {"space_group": "Fm-3m", "cell": {"a": 5.224}, "sites": [["Mn", "4a", 0, 0, 0], ["S", "4b", 0.5, 0.5, 0.5]]}}, "measured": ["Measured at an unlisted temperature: a = 5.224 Å (Wyckoff, Crystal Structures, volume 1, 1963; COD 9008675). The relaxed volume is 5.2% smaller."], "notes_on_the_results": {"notes": ["Relaxed MnS: space group Fm-3m, 2 atoms in the primitive cell, 16.89 Å³ per atom, 4.28 g/cm³", "Neighbours: Mn has 6 S at 2.57 Å [MnS₆ octahedron]. S has 6 Mn at 2.57 Å. The shortest Mn–Mn distance is 3.63 Å.", "DFT ends in this structure both from the starting structure and from a learned potential's guess.", "Formation energy: −0.530 eV per atom, from α-Mn (space group I-43m, taken as ferrimagnetic, unlike the real metal) and orthorhombic S₈ (space group Fddd).", "Magnetism: antiferromagnetic, with no net moment. Spins are opposed in half of the Mn–Mn pairs at 3.63 Å and in all at 5.13 Å. The spins form alternating (111) layers, 3.0 Å apart. The pairs that S bridges at over 140° are Mn–S–Mn at 5.13 Å (180°), all opposed. The moments within atomic spheres, whose radii are about 0.4 of each atom's shortest bond and so grow with it, are Mn ±4.09 μB.", "This is the lowest state found from five collinear starts. On the structure relaxed from parallel spins, rougher runs with fewer k-points give the states these energies in meV per Mn, by the share of Mn–Mn pairs that are opposed: this order (half at 3.60 Å and all at 5.09 Å), −129; 2/3 at 3.60 Å and 1/3 at 5.09 Å, −55; 1/4 at 3.60 Å and half at 5.09 Å, −50; 2/3 at 3.60 Å and none at 5.09 Å, −24; parallel, 0. With each relaxed and with the full k-points, this state lies 135 meV per Mn below parallel spins. In the list, the states at −55, −50, −24 and 0 are metals.", "This order strains the crystal by up to 0.7%, which is averaged out in the structure above.", "Band gap (PBE): 0.71 eV, indirect. The least direct gap is 1.10 eV. That is in the zone of the magnetic cell, which is twice as large as the crystal's primitive cell and folds its bands."]}, "run_times": {"this_calculation": ["PBE single point, 9 runs (spin-polarised): from 1 s (2 atoms, 7×7×7 k-mesh) to 6 s (8 atoms, 432 k-points, light settings) on 4 vCPUs (AMD EPYC), summing to 28 s.", "PBE relaxation, 4 runs (spin-polarised): from 3 s (2 atoms, 1,024 k-points, 4 steps) to 16 s (2 atoms, 19×19×19 k-mesh, 7 steps) on 4 vCPUs (AMD EPYC), summing to 32 s.", "PBE single point with band energies, 2 runs (4 atoms, 500 k-points, spin-polarised): 4 s (bands at 34 k-points) and 8 s (bands at 182 k-points) on 4 vCPUs (AMD EPYC).", "Together these used 4.8 vCPU-minutes."]}}